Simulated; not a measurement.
{"material": "amorphous SiO₂/largely crystalline HfO₂ with an oxide layer of 50% V and 50% Y, at 3.6×10¹⁴ cations/cm²", "family": "thinner and thicker dipole layers between amorphous silica and largely crystalline hafnia", "design": {"dopant": "V", "codopant": "Y", "share": 50, "cations": 4}, "added_cations_1e14_per_cm2": {"V": 1.81, "Y": 1.81}, "method": "Learned potentials made this structure. NEP89 quenched the two films, and PET-MAD relaxed them, and then, with every mass set to 25 u, melted the middle of the stack at 5000 K, held it at 3200 K for 4.5 ps, cooled it to 1400 K in 9 ps and then to 100 K, and relaxed it. r²SCAN at 500 eV (PAW, Γ point, dipole correction) then relaxed it for up to 12 steps, towards 0.12 eV/Å. Atoms tagged 0 stayed where the potentials put them, and those tagged 2 moved as one body. The undoped stacks' and crystalline oxides' values were calculated beforehand in the DFT code, with the same PAW files. A threshold shift is the vacuum step of a blank, which is the same stack with a layer of HfO₂, less this stack's. The blank's layer has as many cations as this one. What HSE06 adds to the blank is taken from a blank with eight. No cell was tested for whether bonds still join the silica to the hafnia.", "check_against_measurements": "At this dose the method failed its check. With La, Al and Y, mean shifts from the blank were 0.165 V off, where predicting no shift gives 0.166, though the three came out in the measured order. From the stack with no layer, which wasn't the check's zero, they were 0.05 V off. The measured values were interpolated or scaled from other doses, and the other elements and quantities are unchecked at this one. No measured shift was compared for V. Measured with Y alone, in other stacks: −0.14 V for 0.1 nm of its oxide, and −0.22 V for 0.7 nm (Zheng et al., IEEE Transactions on Electron Devices, 2022).", "limits": "There is no silicon channel, gate metal or fixed charge, and the layer was put at the interface by hand. The potentials have no explicit long-range electrostatics. PET-MAD's energies favour large dipoles more than r²SCAN's do, so it probably exaggerates differences between layers. The slab's free faces can set its gap. The melt's height is fixed by an assumed volume for each oxide, which the added thickness mostly repeats.", "note": "This is one small glass. Its step scatters from glass to glass by 0.6 to 1.2 V, depending on the layer, so only the mean of many is a prediction. A state's shares are as the DFT code divides it among the atoms, and another division would give other shares.", "zero_of_the_shifts": "The blank only adds HfO₂ to HfO₂, which should shift nothing, yet its vacuum step lies 0.21 ± 0.05 V from that of the stack with no layer, for an unknown cause. So the zero of these shifts is unsure by about that much, and those from the blank were mostly more negative than the measured ones. This layer's mean shift is negative from the blank and positive from the stack with no layer, so the calculation doesn't show which way it moves a threshold.", "threshold_shift_of_all_cells_V": {"mean": -0.202, "standard_error": 0.075, "cells": 128, "mean_from_the_stack_with_no_layer": 0.011}, "r2SCAN": {"vacuum_step_hafnia_less_silica_eV": -1.78, "slab_gap_eV": 2.752, "highest_filled_state_shares": {"O": 0.96, "Si": 0.01, "Hf": 0.02, "V": 0.01, "Y": 0.0}, "lowest_empty_state_shares": {"O": 0.29, "Si": 0.01, "Hf": 0.01, "V": 0.68, "Y": 0.0}, "threshold_shift_V": -0.467, "largest_force_left_eV_per_angstrom": 0.079, "dopants": {"V": {"effective_coordination_number": 3.75, "oxygen_bond_angstrom": 1.705, "share_of_its_oxygens_on_Si": 0.38, "share_of_its_oxygens_on_Hf": 0.5}, "Y": {"effective_coordination_number": 4.01, "oxygen_bond_angstrom": 2.177, "share_of_its_oxygens_on_Si": 0.44, "share_of_its_oxygens_on_Hf": 0.67}}, "Si_O_Si_bridges": 43, "oxygens_on_one_Si": 10, "O_O_bonds": 0}, "structure_from_the_learned_potentials": {"cell_angstrom": [10.5, 10.5, 28.0], "elements": "O O O O Si Si O Si Si Si Si O O Si O O O O Si O O O Si O O O Si Si O Si Si Si Si O O O O Si O O O Si O Si O O O O Si O O O O O O Si Si O Si O O O O O Si O O O O Si O O Hf O O O O O O O O O O O O O O Hf O Hf O Hf O O Hf O O O O O Hf Hf O Hf O O O O O Hf O Hf Hf Hf O Hf O Hf O Hf O O O O O O Hf Hf Hf O Hf O O O Hf Hf Hf O O O O Hf Hf O V O O Y O O O V O Y O O", "tags": "111001101011111101001001001001000101011101111011100000110100111010100101112111121122211222112212121121212222222112221212121211122212112121121112111111111111", "positions_angstrom": [[1.795, 3.429, 10.694], [10.203, 4.414, 14.134], [1.123, 2.363, 13.009], [1.158, 9.436, 7.24], [10.282, 9.322, 8.046], [7.504, 7.442, 12.065], [2.778, 10.188, 12.89], [3.871, 9.848, 6.554], [2.324, 3.036, 12.178], [7.702, 5.45, 6.505], [3.546, 0.327, 9.414], [3.939, 6.941, 10.762], [1.398, 6.029, 10.896], [10.195, 2.936, 13.562], [6.055, 8.464, 16.063], [3.574, 2.006, 12.068], [6.388, 6.367, 6.306], [1.982, 0.504, 9.98], [8.786, 3.986, 8.898], [4.925, 8.612, 6.384], [10.247, 4.498, 9.381], [4.45, 1.598, 8.875], [5.206, 7.167, 7.067], [1.89, 8.588, 10.907], [5.641, 7.363, 8.632], [8.546, 9.056, 5.466], [6.726, 1.131, 13.396], [4.771, 2.083, 7.362], [7.656, 3.997, 5.771], [1.265, 4.736, 9.911], [1.164, 9.407, 5.628], [3.706, 4.853, 7.962], [9.131, 0.048, 5.869], [4.817, 5.032, 9.214], [3.899, 6.18, 7.026], [7.872, 3.51, 10.132], [9.299, 10.493, 7.498], [8.055, 2.43, 11.301], [6.594, 7.869, 13.389], [6.732, 2.263, 12.219], [9.624, 7.906, 7.585], [0.986, 9.886, 10.655], [2.801, 4.4, 12.914], [7.08, 7.882, 14.942], [8.037, 8.827, 11.314], [0.422, 7.996, 5.22], [4.334, 10.332, 10.746], [6.53, 6.62, 10.993], [5.278, 6.46, 9.945], [3.931, 3.467, 7.13], [6.352, 2.299, 7.23], [4.395, 0.877, 6.319], [0.125, 0.099, 5.162], [2.744, 9.601, 5.369], [9.7, 1.871, 14.69], [4.057, 0.474, 12.221], [9.46, 7.758, 5.95], [10.373, 9.402, 9.602], [7.792, 2.586, 6.576], [8.871, 6.288, 5.729], [8.363, 0.945, 10.659], [8.133, 0.201, 13.14], [2.493, 7.349, 13.018], [8.246, 1.367, 5.587], [8.755, 10.227, 11.661], [8.867, 2.793, 7.787], [0.434, 5.98, 18.933], [2.251, 5.004, 8.661], [7.91, 5.144, 8.111], [2.466, 7.153, 11.373], [3.472, 9.816, 8.142], [10.412, 10.274, 11.84], [2.204, 2.644, 17.274], [7.654, 6.382, 15.38], [1.527, 9.448, 22.835], [5.66, 9.27, 18.781], [8.444, 5.768, 19.17], [8.152, 7.696, 17.585], [2.758, 9.094, 15.328], [6.77, 5.95, 22.838], [3.149, 9.447, 19.163], [5.371, 0.267, 13.122], [1.842, 7.698, 21.018], [9.585, 9.453, 22.785], [9.581, 5.957, 22.792], [6.089, 0.929, 17.64], [0.672, 2.177, 18.645], [5.622, 0.7, 22.406], [4.372, 4.207, 20.825], [8.214, 5.953, 21.316], [5.711, 6.234, 18.51], [4.407, 7.705, 18.765], [4.372, 0.7, 20.82], [7.097, 4.202, 21.022], [7.373, 5.76, 17.379], [7.096, 0.701, 21.022], [3.206, 5.973, 19.235], [4.328, 5.96, 22.783], [8.713, 4.306, 17.03], [0.546, 0.151, 16.551], [5.626, 4.202, 22.41], [4.463, 0.576, 18.685], [7.096, 7.702, 21.024], [4.62, 4.422, 18.718], [1.845, 0.7, 21.018], [9.624, 0.702, 20.832], [9.584, 2.451, 22.787], [6.771, 9.452, 22.838], [1.842, 4.204, 21.012], [2.96, 9.449, 21.302], [4.329, 9.453, 22.775], [9.843, 0.657, 18.656], [1.906, 9.355, 17.354], [0.379, 0.7, 22.413], [9.623, 4.204, 20.833], [5.621, 7.701, 22.41], [3.036, 0.667, 17.274], [0.38, 4.201, 22.414], [0.485, 9.436, 18.876], [0.377, 7.699, 22.416], [8.607, 0.452, 16.926], [1.526, 5.946, 22.836], [8.427, 9.586, 19.186], [1.526, 2.454, 22.829], [6.806, 1.668, 14.868], [3.629, 2.508, 19.024], [9.668, 10.451, 15.132], [2.962, 5.952, 21.305], [8.212, 9.452, 21.314], [4.329, 2.452, 22.774], [9.888, 4.098, 18.677], [6.77, 2.451, 22.834], [4.415, 5.042, 14.966], [0.427, 8.983, 14.164], [8.214, 2.451, 21.312], [9.802, 7.696, 18.716], [2.961, 2.453, 21.3], [3.284, 4.412, 17.303], [8.593, 2.392, 19.066], [9.624, 7.698, 20.832], [1.775, 5.849, 15.324], [1.811, 5.993, 17.407], [7.149, 9.526, 17.45], [4.371, 7.7, 20.822], [2.117, 8.888, 13.854], [0.82, 4.17, 17.241], [9.259, 2.896, 12.237], [7.451, 2.434, 16.723], [3.115, 7.644, 17.292], [8.394, 8.867, 15.161], [8.801, 6.701, 12.65], [2.912, 4.602, 14.692], [2.548, 2.992, 15.327], [9.882, 6.417, 14.462], [6.155, 3.987, 17.55], [0.522, 7.664, 16.999]]}, "structure_after_r2SCAN": {"cell_angstrom": [10.5, 10.5, 28.0], "elements": "O O O O Si Si O Si Si Si Si O O Si O O O O Si O O O Si O O O Si Si O Si Si Si Si O O O O Si O O O Si O Si O O O O Si O O O O O O Si Si O Si O O O O O Si O O O O Si O O Hf O O O O O O O O O O O O O O Hf O Hf O Hf O O Hf O O O O O Hf Hf O Hf O O O O O Hf O Hf Hf Hf O Hf O Hf O Hf O O O O O O Hf Hf Hf O Hf O O O Hf Hf Hf O O O O Hf Hf O V O O Y O O O V O Y O O", "tags": "111001101011111101001001001001000101011101111011100000110100111010100101112111121122211222112212121121212222222112221212121211122212112121121112111111111111", "positions_angstrom": [[1.838, 3.346, 10.641], [10.368, 4.188, 14.063], [1.294, 2.18, 12.936], [1.158, 9.436, 7.24], [10.282, 9.322, 8.046], [7.598, 7.276, 12.02], [2.928, 10.066, 12.874], [3.871, 9.848, 6.554], [2.446, 2.904, 12.082], [7.702, 5.45, 6.505], [3.594, 0.297, 9.421], [3.98, 6.894, 10.706], [1.436, 5.93, 10.931], [10.355, 2.706, 13.49], [6.32, 8.15, 16.086], [3.698, 1.884, 11.939], [6.388, 6.367, 6.306], [2.047, 0.428, 10.043], [8.786, 3.986, 8.898], [4.925, 8.612, 6.384], [10.257, 4.48, 9.38], [4.45, 1.598, 8.875], [5.206, 7.167, 7.067], [1.891, 8.491, 10.954], [5.641, 7.363, 8.632], [8.546, 9.056, 5.466], [6.833, 1.02, 13.401], [4.771, 2.083, 7.362], [7.656, 3.997, 5.771], [1.282, 4.67, 9.904], [1.164, 9.407, 5.628], [3.706, 4.853, 7.962], [9.131, 0.048, 5.869], [4.852, 4.993, 9.177], [3.899, 6.18, 7.026], [7.934, 3.437, 10.151], [9.299, 10.493, 7.498], [8.146, 2.314, 11.28], [6.729, 7.642, 13.387], [6.87, 2.196, 12.266], [9.624, 7.906, 7.585], [1.026, 9.811, 10.675], [2.982, 4.229, 12.841], [7.301, 7.611, 14.909], [8.116, 8.682, 11.307], [0.422, 7.996, 5.22], [4.439, 10.223, 10.688], [6.584, 6.509, 10.951], [5.324, 6.407, 9.912], [3.931, 3.467, 7.13], [6.352, 2.299, 7.23], [4.395, 0.877, 6.319], [0.125, 0.099, 5.162], [2.744, 9.601, 5.369], [9.896, 1.618, 14.62], [4.18, 0.363, 12.165], [9.46, 7.758, 5.95], [10.416, 9.381, 9.601], [7.792, 2.586, 6.576], [8.871, 6.288, 5.729], [8.372, 0.811, 10.644], [8.189, 0.05, 13.134], [2.647, 7.175, 12.984], [8.246, 1.367, 5.587], [8.794, 10.103, 11.65], [8.867, 2.793, 7.787], [0.747, 5.654, 18.866], [2.251, 5.004, 8.661], [7.91, 5.144, 8.111], [2.522, 7.057, 11.34], [3.472, 9.816, 8.142], [10.446, 10.175, 11.864], [2.52, 2.331, 17.176], [7.903, 6.112, 15.31], [1.864, 9.117, 22.774], [5.958, 8.954, 18.768], [8.756, 5.461, 19.109], [8.476, 7.386, 17.518], [2.998, 8.836, 15.261], [7.106, 5.619, 22.776], [3.448, 9.12, 19.099], [5.479, 0.176, 13.08], [2.178, 7.367, 20.957], [9.921, 9.122, 22.724], [9.918, 5.626, 22.731], [6.382, 0.607, 17.617], [0.978, 1.853, 18.57], [5.958, 0.369, 22.345], [4.708, 3.876, 20.764], [8.55, 5.622, 21.254], [6.011, 5.926, 18.43], [4.708, 7.388, 18.692], [4.708, 0.369, 20.759], [7.434, 3.871, 20.961], [7.678, 5.458, 17.324], [7.433, 0.37, 20.96], [3.518, 5.657, 19.166], [4.664, 5.629, 22.722], [9.019, 4.004, 16.977], [0.791, -0.16, 16.497], [5.962, 3.871, 22.348], [4.747, 0.255, 18.628], [7.432, 7.371, 20.963], [4.915, 4.107, 18.657], [2.181, 0.369, 20.956], [9.96, 0.37, 20.77], [9.92, 2.12, 22.725], [7.107, 9.121, 22.776], [2.179, 3.873, 20.951], [3.296, 9.118, 21.24], [4.665, 9.122, 22.714], [10.157, 0.339, 18.585], [2.186, 9.045, 17.294], [0.716, 0.369, 22.351], [9.96, 3.873, 20.771], [5.958, 7.37, 22.349], [3.322, 0.347, 17.212], [0.716, 3.87, 22.352], [0.795, 9.122, 18.828], [0.714, 7.368, 22.355], [8.867, 0.145, 16.871], [1.862, 5.615, 22.775], [8.74, 9.264, 19.129], [1.863, 2.122, 22.768], [6.912, 1.52, 14.883], [3.931, 2.19, 18.962], [9.891, 10.196, 15.074], [3.299, 5.62, 21.243], [8.548, 9.121, 21.253], [4.666, 2.121, 22.713], [10.205, 3.776, 18.607], [7.107, 2.12, 22.772], [4.714, 4.746, 14.852], [0.634, 8.779, 14.099], [8.55, 2.12, 21.251], [10.119, 7.371, 18.651], [3.297, 2.122, 21.238], [3.608, 4.093, 17.219], [8.904, 2.07, 19.009], [9.961, 7.367, 20.77], [2.082, 5.53, 15.277], [2.119, 5.676, 17.332], [7.436, 9.218, 17.45], [4.708, 7.369, 20.761], [2.323, 8.716, 13.796], [1.137, 3.843, 17.178], [9.426, 2.683, 12.162], [7.735, 2.133, 16.711], [3.404, 7.341, 17.221], [8.627, 8.595, 15.059], [8.907, 6.509, 12.548], [3.2, 4.314, 14.615], [2.843, 2.684, 15.231], [10.055, 6.198, 14.308], [6.473, 3.68, 17.54], [0.818, 7.35, 16.942]]}, "run_times": ["melt and quench of 2 cells with the learned potential PET-MAD, 64 runs (156 atoms): 1,928 to 7,287 s each on 4 vCPUs (AMD EPYC, Intel Xeon).", "r²SCAN relaxation, 128 runs (156 atoms): 80 to 894 s each on 16 vCPUs (AMD EPYC, Intel Xeon).", "HSE06 single point, 4 runs (156 atoms): 507 to 569 s each on 16 vCPUs (AMD EPYC)."]}